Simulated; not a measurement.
{"series": "Wet etching by NH₃, with 3 further water molecules: Si–SiH₃, with H or SiH₃ on the centre", "what_changes": "the number of SiH₃ groups on the centre", "about": "These values are gathered from the members' own records, and the series may have further members that aren't given here. A pair of members is compared in the methods that have both. The methods disagree on it if two put it in opposite orders, each by more than any stated margin, and it's otherwise too close to tell if one is within that margin. Signs are counted likewise. A percentage is null where the mean size is within the margin. Agreement between methods doesn't show that they're right.", "quantities": [{"quantity": "the free-energy barrier at 25 °C, in kJ/mol, as the largest rise from the separate reactants, their complex or an intermediate", "methods_and_checks": ["Each cluster is a free molecule, whose name gives the bond that breaks after a dash, or as atoms 1 and 2 of its SMILES, and one step's rate isn't a film's etch rate. The functionals' values are def2-TZVPD single points by PySCF 2.15.1, in SMD water unless another continuum is named, on B3LYP-D4's structures, which a learned potential proposed, and with B3LYP-D4's vibrations. Any CCSD(T) is Psi4 1.11's DLPNO, with MP2's correction to the basis limit and ωB97M-V's solvation. The separate reactants are the cluster alone, and the etchant with its waters, each at 1 mol/L but for water, which is pure. Every method's barrier is along the path whose top is the lowest found by ωB97M-V, though it may start from a minimum beside that path, and every method's highest free energy is on that same path, which needn't be the lowest by the other methods. These calculations missed their check against measurements. ωB97M-V's barriers are 13 kJ/mol (17%) off on average for molecules in water, and order 49 of 53 clearly different pairs rightly, but its differences are about as far off as the measured ones are large. Against films' etch rates it's 27 kJ/mol (30%) off for Si, Ge and their compounds, and 44 (54%) too low for metals' oxides. It orders only 24 of 35 clear pairs of films rightly, and wrongly makes nitride faster than silica in dilute HF, and Ge slower than Si in H₂O₂."], "members": [{"member": "SiH₃–SiH₃", "note": "Direct. Its record lists a doubt.", "ωB97M-V": 138.8, "PBE0-D3(BJ)": 144.9, "r²SCAN-D4": 148.6, "LC-ωPBE-D3(BJ)": 154.1, "CCSD(T)": 151.4, "ωB97M-V in C-PCM": 147.0}, {"member": "SiH₂(SiH₃)–SiH₃", "note": "Direct.", "ωB97M-V": 149.9, "PBE0-D3(BJ)": 145.7, "r²SCAN-D4": 147.5, "LC-ωPBE-D3(BJ)": 157.4, "CCSD(T)": 164.0, "ωB97M-V in C-PCM": 151.6}, {"member": "SiH(SiH₃)₂–SiH₃", "note": "Direct.", "ωB97M-V": 150.5, "PBE0-D3(BJ)": 147.6, "r²SCAN-D4": 146.8, "LC-ωPBE-D3(BJ)": 160.7, "CCSD(T)": 158.2, "ωB97M-V in C-PCM": 152.7}], "agreement": {"margin": 4.0, "all methods": {"on_each_member's_sign": {"agree": 3, "disagree": 0}, "on_each_pair's_order": {"agree": 0, "disagree": 0, "too_close_to_tell": 3}}, "PBE0-D3(BJ) against ωB97M-V": {"on_each_member's_sign": {"agree": 3, "disagree": 0}, "on_each_pair's_order": {"agree": 0, "disagree": 0, "too_close_to_tell": 3}, "mean_difference": -0.333, "mean_absolute_difference_as_percent_of_the_mean_size": 3.0, "mean_absolute_difference_in_changes_between_members_as_percent_of_their_mean_size": 88.0}, "r²SCAN-D4 against ωB97M-V": {"on_each_member's_sign": {"agree": 3, "disagree": 0}, "on_each_pair's_order": {"agree": 0, "disagree": 0, "too_close_to_tell": 3}, "mean_difference": 1.23, "mean_absolute_difference_as_percent_of_the_mean_size": 3.6, "mean_absolute_difference_in_changes_between_members_as_percent_of_their_mean_size": 115.4}, "LC-ωPBE-D3(BJ) against ωB97M-V": {"on_each_member's_sign": {"agree": 3, "disagree": 0}, "on_each_pair's_order": {"agree": 1, "disagree": 0, "too_close_to_tell": 2}, "mean_difference": 11.0, "mean_absolute_difference_as_percent_of_the_mean_size": 7.5, "mean_absolute_difference_in_changes_between_members_as_percent_of_their_mean_size": 66.7}, "CCSD(T) against ωB97M-V": {"on_each_member's_sign": {"agree": 3, "disagree": 0}, "on_each_pair's_order": {"agree": 2, "disagree": 0, "too_close_to_tell": 1}, "mean_difference": 11.5, "mean_absolute_difference_as_percent_of_the_mean_size": 7.8, "mean_absolute_difference_in_changes_between_members_as_percent_of_their_mean_size": 54.7}, "ωB97M-V in C-PCM against ωB97M-V": {"on_each_member's_sign": {"agree": 3, "disagree": 0}, "on_each_pair's_order": {"agree": 2, "disagree": 0, "too_close_to_tell": 1}, "mean_difference": 4.03, "mean_absolute_difference_as_percent_of_the_mean_size": 2.8, "mean_absolute_difference_in_changes_between_members_as_percent_of_their_mean_size": 55.6}}}, {"quantity": "the path's highest free energy above the separate reactants at 25 °C, in kJ/mol", "methods_and_checks": ["Each cluster is a free molecule, whose name gives the bond that breaks after a dash, or as atoms 1 and 2 of its SMILES, and one step's rate isn't a film's etch rate. The functionals' values are def2-TZVPD single points by PySCF 2.15.1, in SMD water unless another continuum is named, on B3LYP-D4's structures, which a learned potential proposed, and with B3LYP-D4's vibrations. Any CCSD(T) is Psi4 1.11's DLPNO, with MP2's correction to the basis limit and ωB97M-V's solvation. The separate reactants are the cluster alone, and the etchant with its waters, each at 1 mol/L but for water, which is pure. Every method's barrier is along the path whose top is the lowest found by ωB97M-V, though it may start from a minimum beside that path, and every method's highest free energy is on that same path, which needn't be the lowest by the other methods. These calculations missed their check against measurements. ωB97M-V's barriers are 13 kJ/mol (17%) off on average for molecules in water, and order 49 of 53 clearly different pairs rightly, but its differences are about as far off as the measured ones are large. Against films' etch rates it's 27 kJ/mol (30%) off for Si, Ge and their compounds, and 44 (54%) too low for metals' oxides. It orders only 24 of 35 clear pairs of films rightly, and wrongly makes nitride faster than silica in dilute HF, and Ge slower than Si in H₂O₂."], "members": [{"member": "SiH₃–SiH₃", "ωB97M-V": 138.8, "PBE0-D3(BJ)": 144.9, "r²SCAN-D4": 148.6, "LC-ωPBE-D3(BJ)": 154.1, "CCSD(T)": 151.4, "ωB97M-V in C-PCM": 147.0}, {"member": "SiH₂(SiH₃)–SiH₃", "ωB97M-V": 149.9, "PBE0-D3(BJ)": 145.7, "r²SCAN-D4": 147.5, "LC-ωPBE-D3(BJ)": 157.4, "CCSD(T)": 164.0, "ωB97M-V in C-PCM": 151.6}, {"member": "SiH(SiH₃)₂–SiH₃", "ωB97M-V": 150.5, "PBE0-D3(BJ)": 147.6, "r²SCAN-D4": 146.8, "LC-ωPBE-D3(BJ)": 160.7, "CCSD(T)": 158.2, "ωB97M-V in C-PCM": 152.7}], "agreement": {"margin": 4.0, "all methods": {"on_each_member's_sign": {"agree": 3, "disagree": 0}, "on_each_pair's_order": {"agree": 0, "disagree": 0, "too_close_to_tell": 3}}, "PBE0-D3(BJ) against ωB97M-V": {"on_each_member's_sign": {"agree": 3, "disagree": 0}, "on_each_pair's_order": {"agree": 0, "disagree": 0, "too_close_to_tell": 3}, "mean_difference": -0.333, "mean_absolute_difference_as_percent_of_the_mean_size": 3.0, "mean_absolute_difference_in_changes_between_members_as_percent_of_their_mean_size": 88.0}, "r²SCAN-D4 against ωB97M-V": {"on_each_member's_sign": {"agree": 3, "disagree": 0}, "on_each_pair's_order": {"agree": 0, "disagree": 0, "too_close_to_tell": 3}, "mean_difference": 1.23, "mean_absolute_difference_as_percent_of_the_mean_size": 3.6, "mean_absolute_difference_in_changes_between_members_as_percent_of_their_mean_size": 115.4}, "LC-ωPBE-D3(BJ) against ωB97M-V": {"on_each_member's_sign": {"agree": 3, "disagree": 0}, "on_each_pair's_order": {"agree": 1, "disagree": 0, "too_close_to_tell": 2}, "mean_difference": 11.0, "mean_absolute_difference_as_percent_of_the_mean_size": 7.5, "mean_absolute_difference_in_changes_between_members_as_percent_of_their_mean_size": 66.7}, "CCSD(T) against ωB97M-V": {"on_each_member's_sign": {"agree": 3, "disagree": 0}, "on_each_pair's_order": {"agree": 2, "disagree": 0, "too_close_to_tell": 1}, "mean_difference": 11.5, "mean_absolute_difference_as_percent_of_the_mean_size": 7.8, "mean_absolute_difference_in_changes_between_members_as_percent_of_their_mean_size": 54.7}, "ωB97M-V in C-PCM against ωB97M-V": {"on_each_member's_sign": {"agree": 3, "disagree": 0}, "on_each_pair's_order": {"agree": 2, "disagree": 0, "too_close_to_tell": 1}, "mean_difference": 4.03, "mean_absolute_difference_as_percent_of_the_mean_size": 2.8, "mean_absolute_difference_in_changes_between_members_as_percent_of_their_mean_size": 55.6}}}, {"quantity": "the free energy of the whole reaction with the neutral reagent, between separate molecules with no explicit water at 25 °C, in kJ/mol", "methods_and_checks": ["Each cluster is a free molecule, whose name gives the bond that breaks after a dash, or as atoms 1 and 2 of its SMILES, and one step's rate isn't a film's etch rate. The functionals' values are def2-TZVPD single points by PySCF 2.15.1, in SMD water unless another continuum is named, on B3LYP-D4's structures, which a learned potential proposed, and with B3LYP-D4's vibrations. Any CCSD(T) is Psi4 1.11's DLPNO, with MP2's correction to the basis limit and ωB97M-V's solvation. The separate reactants are the cluster alone, and the etchant with its waters, each at 1 mol/L but for water, which is pure.", "Against eight measured equilibria, ωB97M-V's net reactions are 28 kJ/mol (109%) too favourable for the four in which HF replaces a borate's OH, and 6 (47%) off on average for the rest."], "members": [{"member": "SiH₃–SiH₃", "ωB97M-V": -43.9, "PBE0-D3(BJ)": -25.7, "r²SCAN-D4": -34.0, "LC-ωPBE-D3(BJ)": -33.0, "CCSD(T)": -38.6, "ωB97M-V in C-PCM": -42.9}, {"member": "SiH₂(SiH₃)–SiH₃", "ωB97M-V": -33.5, "PBE0-D3(BJ)": -15.9, "r²SCAN-D4": -24.5, "LC-ωPBE-D3(BJ)": -22.4, "CCSD(T)": -27.5, "ωB97M-V in C-PCM": -32.5}, {"member": "SiH(SiH₃)₂–SiH₃", "ωB97M-V": -24.6, "PBE0-D3(BJ)": -5.9, "r²SCAN-D4": -13.9, "LC-ωPBE-D3(BJ)": -13.6, "CCSD(T)": -18.1, "ωB97M-V in C-PCM": -23.6}], "agreement": {"margin": 4.0, "all methods": {"on_each_member's_sign": {"agree": 3, "disagree": 0}, "on_each_pair's_order": {"agree": 3, "disagree": 0}}, "PBE0-D3(BJ) against ωB97M-V": {"on_each_member's_sign": {"agree": 3, "disagree": 0}, "on_each_pair's_order": {"agree": 3, "disagree": 0}, "mean_difference": 18.2, "mean_absolute_difference_as_percent_of_the_mean_size": 53.4, "mean_absolute_difference_in_changes_between_members_as_percent_of_their_mean_size": 5.7}, "r²SCAN-D4 against ωB97M-V": {"on_each_member's_sign": {"agree": 3, "disagree": 0}, "on_each_pair's_order": {"agree": 3, "disagree": 0}, "mean_difference": 9.87, "mean_absolute_difference_as_percent_of_the_mean_size": 29.0, "mean_absolute_difference_in_changes_between_members_as_percent_of_their_mean_size": 8.8}, "LC-ωPBE-D3(BJ) against ωB97M-V": {"on_each_member's_sign": {"agree": 3, "disagree": 0}, "on_each_pair's_order": {"agree": 3, "disagree": 0}, "mean_difference": 11.0, "mean_absolute_difference_as_percent_of_the_mean_size": 32.4, "mean_absolute_difference_in_changes_between_members_as_percent_of_their_mean_size": 1.0}, "CCSD(T) against ωB97M-V": {"on_each_member's_sign": {"agree": 3, "disagree": 0}, "on_each_pair's_order": {"agree": 3, "disagree": 0}, "mean_difference": 5.93, "mean_absolute_difference_as_percent_of_the_mean_size": 17.5, "mean_absolute_difference_in_changes_between_members_as_percent_of_their_mean_size": 6.2}, "ωB97M-V in C-PCM against ωB97M-V": {"on_each_member's_sign": {"agree": 3, "disagree": 0}, "on_each_pair's_order": {"agree": 3, "disagree": 0}, "mean_difference": 1.0, "mean_absolute_difference_as_percent_of_the_mean_size": 2.9, "mean_absolute_difference_in_changes_between_members_as_percent_of_their_mean_size": 0.0}}}]}